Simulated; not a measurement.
{"property": "capture of carriers at a defect's level", "host": "silicon", "formula": "Si", "space_group": "Fd-3m", "defect": "Nb on a site of Si", "symbol": "Nb_Si", "level": "(+1/0)", "series": ["Capture at the levels of Nb_Si in silicon", "Capture at the (+1/0) level of Nb_Si in silicon, alone and with a neighbouring defect", "Capture at the (+1/0) level of defects on a site of Si in silicon", "Capture at the (+1/0) level of Nb on a group-IV site, in several hosts"], "method": "Every value is calculated by DFT, and not measured, in our plane-wave PAW DFT code. Each is under its method's name: the screened hybrid HSE06; DD-r²SCAN, which is r²SCAN with a share of 1/ε∞ = 0.089 of unscreened exact exchange; the middle-range hybrid HISS; or plain r²SCAN, whose gap is too narrow. The cell has 216 sites, on r²SCAN's lattice, with a shifted 2×2×2 k-mesh and smooth cutoffs centred on 300 eV (HSE06 and HISS) and 330 eV (DD-r²SCAN and r²SCAN). Each charge's start came from a search of many sites, shapes and spins in r²SCAN and HSE06. HSE06 relaxed those starts. To find two states that a downhill path joins, one charge's structure is then given the other charge and relaxed. Each method relaxed both states at those spins, and followed each along the line through the minima, with closed shells kept unpolarised. Lower electronic states were searched for at both minima's structures, and not at the other points. The points take a looser SCF tolerance than the default, which moved a test's energy by under 0.2 meV. Where the carrier leaves its orbital on the defect, the difference of the two curves is extended as a straight line. Levels have Kumagai and Oba's correction (Phys. Rev. B 89, 195205), and count from that method's own band edges. Cross-sections follow Alkauskas, Yan and Van de Walle (Phys. Rev. B 90, 075202), on each method's anharmonic curves. All take HSE06's electron–phonon coupling with the bands within 26 meV of the edge, uncorrected for the cell's charge, and a point charge's Sommerfeld factor at HSE06's harmonic mean mass. That analysis is by our own code. There is no spin–orbit coupling, dispersion term, vibrational entropy or narrowing of the gap by vibrations.", "lab_check": {"result": "This kind missed most of the marks that were set before it was compared with measurements. Only its levels passed. The figures are HSE06's, mostly for Si, Ge and GaN, and no gate oxide or silicon nitride was checked.", "levels": "Passed in HSE06 and DD-r²SCAN, and missed in the other two. 55 of 57 were found, and missed by 0.13 eV on average (10% of the gap), and by up to 0.67. DD-r²SCAN's missed by 0.13, HISS's by 0.18 and r²SCAN's by 0.28. Differences within a host missed by 0.14 eV, which is 90% of their mean size, though those over 0.2 eV had the right sign in 93% of pairs. The only three in oxides (Ga₂O₃ and ZnO) were all about 0.4 eV too shallow (34 to 71% of their depth). HSE06's gaps of GaN and AlN are 8% too narrow, and the other hybrids' 5 to 16% too wide. Oxides' gaps may be further off.", "relaxation_energies": "Missed. 20 were too large by 0.17 eV on average (53% of the measured mean), as an offset and not a factor, and the other hybrids' were larger still. In GaN about 0.07 eV of that comes from how the measured ones are defined. Changes within a host were good to 28%, and those over 0.1 eV had the right sign in 96% of pairs. Ten phonon energies were 37% too low, largely as they leave out the ions beyond the cell.", "light": "Missed. All 16 energies were too low, by 0.45 eV on average (17%; DD-r²SCAN's missed by 12% and HISS's by 11%) and by up to 1.3 in ZnO, though changes over 0.2 eV within a host all had the right sign. Ten widths in GaN were within 11% on average, but their order was unreliable.", "cross_sections": "Missed badly. 30 of 44 got a value. The 16 that release under three times their relaxation energy were off by a median factor of 10, and by up to 10⁵. The other 14 were off by a median factor of about 6,000, and by up to 10¹⁰ or more, nearly all too low, as were all 7 at attractive centres.", "barriers": "Missed. The cross-sections' own had a value for only 11, which missed by 0.02 eV on average, or as much as their size. Of the 16 classical barriers on the curves, 8 were under 0.1 eV, and the rest were 0.12 to 2.3 eV. So a high barrier or a small cross-section here doesn't show that the real capture is slow."}, "known_error": "A random sample, of 69 levels of 25 defects, was repeated in HSE06 in a cell about twice as large, at one k-point. In gaps over 2 eV the levels moved by 0.3% of the gap on average, the relaxation energies by 1.5% of their mean and the barriers by 5% of theirs. In narrower gaps those were 1.3%, 7% and 27%, the last mostly in a few cases. Cross-sections typically moved under twofold, but at worst by over 10⁵ (in Ge). By the later, fuller set of those repeats, about one in nine distances between the minima, and one in seven Huang–Rhys factors, moved by 10% or more. Searching 26 crossings in all coordinates changed their barriers by about 20% of their mean, and lowered 5 by over 0.1 eV. In a small cell, VASP's HSE06 repeated 172 sums of the two relaxation energies to 0.3% of their mean in the wider gaps, and to 0.5% in the narrower. In one more it ended in another electronic state, and was 55% higher. A barrier that rests on an extended curve is rough. Searching 47 defects again, with three times the random moves, found a state that was over 0.1 eV lower at 5 of their 154 stable charges (3%), all in oxides.", "definitions": "Q is the mass-weighted distance along the straight line from the higher charge's minimum (x = 0) to the lower's (x = 1). A charge's relaxation energy is its energy at the other's structure above its own minimum. Its phonon energy is from the cell's curvature along Q about that minimum, and its Huang–Rhys factor counts the phonons in its relaxation. A barrier on the curves is the least classical energy at which the two states meet, with the carrier at its band's edge. Tunnelling or a crossing off the line can make a real activation energy far lower, and a repulsive centre's field adds to it. Marcus's is (released − λ)²/4λ, for the mean relaxation energy λ, where the two are within twofold. A capture is inverted if it releases more than the final charge's relaxation energy. Light's energies are vertical ones, between the level and that band's edge. They're given where they lie in the gap and both charges keep the carrier on the defect, and don't show that it glows. A width is at half height, for a Gaussian. It takes one vibration along the line for all those in the cell, and so is narrower than they would give wherever soft and stiff ones both take part. A cross-section is for direct capture by many phonons alone, into one final structure, and is the coefficient over √(3kT/m), with the density-of-states mass. It leaves out capture through excited or hydrogen-like states, other vibrations, Auger capture and light, so a real one can be far larger. The carrier is taken to be in its band, though many oxides trap holes by themselves. A host's atom between the sites, with an empty site beside it, has sometimes just swung aside by about 1 Å, with its bonds whole. A small v is a vacancy.", "notes_with_values_in_HSE06_unless_they_name_another_method": ["Some of these results are doubtful; see the notes after them."], "band_gap_eV": {"HSE06": 1.14, "DD-r²SCAN": 1.15, "HISS": 1.42, "r²SCAN": 0.77}, "level_above_valence_band_eV": {"HSE06": 0.39, "DD-r²SCAN": 0.32, "HISS": 0.31, "r²SCAN": 0.21}, "distance_between_the_minima_u½Å": {"HSE06": 9.56, "DD-r²SCAN": 9.42, "HISS": 9.02, "r²SCAN": 9.54}, "longest_move_of_an_atom_Å": {"HSE06": 0.86, "DD-r²SCAN": 0.85, "HISS": 0.82, "r²SCAN": 0.86}, "states": [{"charge": 1, "net_spin_μB": 0, "structure_in_HSE06": "One Nb lies 0.87 Å from a 4-fold site of Si, with 7 Si at 2.46 to 3.12 Å.", "relaxation_energy_eV": {"HSE06": 0.35, "DD-r²SCAN": 0.29, "HISS": 0.17, "r²SCAN": 0.31}, "phonon_energy_meV": {"HSE06": 17, "DD-r²SCAN": 17, "HISS": 16, "r²SCAN": 16}, "Huang_Rhys_factor": {"HSE06": 21.0, "DD-r²SCAN": 18.0, "HISS": 11.0, "r²SCAN": 19.0}}, {"charge": 0, "net_spin_μB": 1, "structure_in_HSE06": "One Nb lies on a 4-fold site of Si, with 4 Si at 2.52 Å.", "relaxation_energy_eV": {"HSE06": 0.31, "DD-r²SCAN": 0.34, "HISS": 0.52, "r²SCAN": 0.28}, "phonon_energy_meV": {"HSE06": 14, "DD-r²SCAN": 14, "HISS": 15, "r²SCAN": 14}, "Huang_Rhys_factor": {"HSE06": 22.0, "DD-r²SCAN": 25.0, "HISS": 35.0, "r²SCAN": 21.0}}], "electron_capture": {"reaction": "Nb_Si(+1) + e⁻ → Nb_Si(0)", "centre": "attractive", "energy_released_eV": {"HSE06": 0.75, "DD-r²SCAN": 0.82, "HISS": 1.11, "r²SCAN": 0.57}, "barrier_on_the_curves_eV": {"HSE06": "not found, as the level stops moving", "DD-r²SCAN": "not found, as the level stops moving", "HISS": "not found, as the level stops moving", "r²SCAN": "not found, as the level stops moving"}, "Marcus's_barrier_eV": {"HSE06": 0.13, "DD-r²SCAN": 0.2, "r²SCAN": 0.06}, "emitted_light_eV": {"HSE06": 0.44, "DD-r²SCAN": 0.48, "HISS": 0.59, "r²SCAN": 0.29}, "its_width_at_0_K_eV": {"DD-r²SCAN": 0.03, "HISS": 0.04}, "absorbed_light_that_frees_the_carrier_eV": {"HSE06": 1.1, "DD-r²SCAN": 1.12, "HISS": 1.28}, "no_cross_section": "No usable electron–phonon coupling was obtained."}, "hole_capture": {"reaction": "Nb_Si(0) + h⁺ → Nb_Si(+1)", "centre": "neutral", "energy_released_eV": {"HSE06": 0.39, "DD-r²SCAN": 0.32, "HISS": 0.31, "r²SCAN": 0.21}, "barrier_on_the_curves_eV": {"HSE06": 1.95, "DD-r²SCAN": 1.15, "HISS": "not found, as the level stops moving", "r²SCAN": 0.18}, "Marcus's_barrier_eV": {"HSE06": 0.0, "DD-r²SCAN": 0.0, "r²SCAN": 0.01}, "emitted_light_eV": {"HISS": 0.14}, "absorbed_light_that_frees_the_carrier_eV": {"HSE06": 0.7, "DD-r²SCAN": 0.66, "HISS": 0.83, "r²SCAN": 0.49}, "no_cross_section": "No usable electron–phonon coupling was obtained."}, "agreement_between_methods": {"the_level_lies": {"in the gap's lower half": "HSE06, DD-r²SCAN, HISS and r²SCAN"}, "the_electron's_capture_is": {"inverted": "HSE06, DD-r²SCAN, HISS and r²SCAN"}, "the_hole's_capture_is": {"inverted": "HSE06, DD-r²SCAN and HISS", "not inverted": "r²SCAN"}, "range_of_λ_among_the_hybrids_as_percent_of_its_mean": 8}, "atoms_in_HSE06": {"orbital_that_takes_the_carrier": "By Löwdin's projections at x = 0.5 and one k-point, which can make like atoms differ, it has 72% on Nb1 (mostly d), and 3% on the half of the atoms that is furthest from the defect.", "bonds_and_near_distances_that_change_most_Å_from_+1_to_0": ["Si7–Nb1 3.120 → 3.903", "Si6–Nb1 3.120 → 3.902", "Si5–Nb1 3.120 → 3.871", "Si4–Nb1 2.782 → 2.515", "Si7–Si3 2.432 → 2.343", "Si6–Si2 2.432 → 2.344"], "columns": "atom | place at x = 0, in Å from the defect's middle | move to x = 1, in Å | moments at x = 0 and 1, in μB", "nearest_atoms": ["Nb1 | 0.00 0.00 0.00 | -0.50 -0.50 0.50 | 0.00 0.78", "Si1 | 0.88 -2.12 -0.88 | 0.07 0.15 -0.07 | 0.00 0.02", "Si2 | 0.88 0.88 2.12 | 0.07 0.09 -0.18 | 0.00 0.02", "Si3 | -2.12 0.88 -0.88 | 0.18 0.09 -0.07 | 0.00 0.02", "Si4 | -1.61 -1.61 1.61 | -0.33 -0.36 0.34 | 0.00 0.02", "Si5 | 2.17 -0.52 -2.18 | 0.07 0.03 -0.07 | 0.00 0.00", "Si6 | 2.17 2.18 0.52 | 0.08 0.09 -0.02 | 0.00 0.01", "Si7 | -0.52 2.18 -2.18 | 0.02 0.09 -0.08 | 0.00 0.01"]}, "curves_in_HSE06": {"columns": "x | Q in u½Å | the cell's energy in eV above its own minimum, of Nb_Si(+1) | of Nb_Si(0). Brackets mark a point that the curve leaves out, as one charge's electrons are changing their state there or before it, and a dash one that wasn't obtained.", "points": ["-0.81 | -7.78 | 2.525 | (2.402)", "-0.59 | -5.67 | 1.386 | (1.473)", "-0.40 | -3.82 | 0.615 | 0.810", "-0.23 | -2.19 | 0.192 | 0.467", "0.00 | 0.00 | 0.000 | 0.308", "0.12 | 1.20 | 0.044 | 0.296", "0.25 | 2.39 | 0.153 | 0.287", "0.38 | 3.59 | 0.283 | 0.268", "0.50 | 4.78 | 0.389 | 0.232", "0.62 | 5.98 | 0.433 | 0.172", "0.75 | 7.17 | 0.418 | 0.097", "0.88 | 8.37 | 0.376 | 0.029", "1.00 | 9.56 | 0.353 | 0.000", "1.28 | 12.28 | 0.567 | 0.220", "1.46 | 13.96 | 0.967 | 0.616", "1.68 | 16.03 | 1.768 | 1.395", "1.91 | 18.30 | 2.987 | 2.571"]}, "host_crystal": {"primitive_cell_Å": ["0.0000 2.7221 -2.7221", "-2.7221 -2.7221 0.0000", "0.0000 2.7221 2.7221"], "supercell_matrix": [[-3, -6, -3], [-3, 0, 3], [-3, 0, -3]], "nearest_image_Å": 16.3, "means_over_directions_in_HSE06": {"optical_permittivity": 11.22, "static_permittivity": 11.2}, "masses_of_one_band_and_valley_in_HSE06": {"electron": {"density_of_states": 0.32, "harmonic_mean": 0.26}, "hole": {"density_of_states": 0.57, "harmonic_mean": 0.22}}}, "notes_on_the_results": {"notes_with_values_in_HSE06_unless_they_name_another_method": ["In HSE06, DD-r²SCAN, HISS and r²SCAN the level stops moving along the line before it reaches the conduction band. An excited state, which an extended curve may follow, or other motions could still take it there, so this doesn't show that electrons are captured slowly.", "In HSE06, DD-r²SCAN and r²SCAN an atom moves by over 0.6 Å, so one straight vibration describes the change only roughly.", "In HISS the level stops moving along the line before it reaches the valence band. An excited state, which an extended curve may follow, or other motions could still take it there, so this doesn't show that holes are captured slowly.", "In HISS a curve has a hump between the minima, so the straight line is a poor path, and its barriers, phonon energies and cross-sections may be far off."]}, "run_times": ["HSE06 relaxation and search for lower electronic states in our DFT code, 3 runs (216 atoms): 30 to 55 s each on one H100.", "HSE06 in our DFT code: both charges' relaxations, the points of both curves, and the searches for lower electronic states (216 atoms): 450 s on one H200.", "HSE06 relaxation of the perfect supercell, and band edges in the primitive cell, in our DFT code (216 atoms): 23 s on one H200.", "HSE06 electron–phonon couplings with the band edges in our DFT code (216 atoms): 229 s on one H200.", "DD-r²SCAN in our DFT code: both charges' relaxations, the points of both curves, and the searches for lower electronic states (216 atoms): 542 s on one H200.", "DD-r²SCAN relaxation of the perfect supercell, and band edges in the primitive cell, in our DFT code (216 atoms): 18 s on one H200.", "HISS in our DFT code: both charges' relaxations, the points of both curves, and the searches for lower electronic states (216 atoms): 482 s on one H200.", "HISS relaxation of the perfect supercell, and band edges in the primitive cell, in our DFT code (216 atoms): 29 s on one H100.", "r²SCAN in our DFT code: both charges' relaxations, the points of both curves, and the searches for lower electronic states (216 atoms): 2,894 s on 32 vCPUs (AMD EPYC).", "r²SCAN relaxation of the perfect supercell, and band edges in the primitive cell, in our DFT code (216 atoms): 31 s on 32 vCPUs (AMD EPYC)."]}